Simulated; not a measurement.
{"formula": "AgZnInTe3", "space_group": "Cm", "property": "point defect", "of": {"defect": "Zn vacancy"}, "method": {"name": "r²SCAN+rVV10 supercell at one k-point, searched from several starting structures in PBEsol, corrected for its size, and set against HSE06's band edges", "program": "VASP 6.6.1, with our DFT code for the band edges and the permittivity, and pydefect 0.10.1 for the correction", "known_error": "This sort of defect wasn't checked systematically, but donors' levels deeper than 0.1 eV were 0.4 eV from measured ones on average, and anion vacancies' 0.6 eV; formation energies were 0.5 eV off for Schottky and Frenkel pairs, nearly all in halides, and a like calculation of neutral oxygen vacancies was 0.8 eV off."}, "notes": ["Charges from +2 to −2 were calculated, in a supercell of 48 atoms whose images lie 10.9 Å apart. There, at one mean-value k-point, away from Γ, VASP relaxed 26 defect structures with PBEsol, and then, with r²SCAN+rVV10, the best at each charge that the defect held. A relaxation stops, often at its first step in the second functional, once it is predicted to gain under 4 meV more in the first or 8 meV in the second, and that gain is counted. One that runs out of steps may have up to 50 meV left. The size correction (after Kumagai and Oba) uses a static permittivity of 11.3 to 12.0 by axis.", "At a charge of 0 or above, the vacancy's holes can bond the anions around it in many ways. So further starting structures brought those anions together, or moved one towards the empty site. The most promising new structures, if any, were also relaxed in r²SCAN+rVV10, and count where it finds them clearly lower. A still lower one isn't ruled out.", "The remaining notes are on the crystal's structure and ground state.", "r²SCAN+rVV10 puts Cu's and Ag's filled d levels too high, so such a compound's gap is typically 0.6 to 1.1 eV too narrow, and can close.", "With spin–orbit coupling a gap in r²SCAN+rVV10 is usually too narrow, so it needn't be nearer the real one than the gap without."], "caution": "Some of these results are doubtful; see the notes after them.", "structure": {"cell": {"a": 14.823, "b": 4.45, "c": 6.367, "beta": 115.52}, "sites": [["Ag", "2a", 0, 0, 0], ["Zn", "2a", 0.3389, 0, 0.3382], ["In", "2a", 0.6688, 0, 0.6552], ["Te", "2a", 0.1746, 0, 0.9364], ["Te", "2a", 0.4945, 0, 0.2489], ["Te", "2a", 0.8377, 0, 0.5656]], "relaxed_in": "r²SCAN+rVV10", "starting_structure": "a calculated one, made by putting other elements into a structure from the Materials Project or the Crystallography Open Database and relaxing it with the learned potential PET-OMat"}, "values": {"host_band_gap_eV": 1.02, "stable_charges": [0, -1, -2], "further_charges_may_be_stable": true, "transition_levels": [{"charges": "0/-1", "above_valence_band_eV": null, "below_conduction_band_eV": null}, {"charges": "-1/-2", "above_valence_band_eV": 0.31, "below_conduction_band_eV": 0.71}], "formation_energy_with_fermi_level_at_valence_band_top_eV": {"0": null, "-1": 1.05, "-2": 1.36}, "formation_energy_with_fermi_level_in_mid_gap_eV": 0.34, "growth_for_these_energies": {"favours_the_defect": "most", "chemical_potentials_from_elements_at_0_K_eV": {"Zn": -1.07}, "in_equilibrium_with": ["the phases into which the crystal would decompose, in its place", "elemental Te", "solid ZnTe from the Materials Project"]}, "opposite_growth": {"chemical_potentials_from_elements_at_0_K_eV": {"Zn": -0.71}, "in_equilibrium_with": ["the phases into which the crystal would decompose, in its place", "elemental Ag", "solid AgInTe₂ from the Materials Project", "solid ZnIn₂Te₄ from the Materials Project"], "adds_to_formation_energy_eV": 0.36}, "unpaired_electrons": {"-1": 1, "-2": 0}, "capture_of_a_carrier": {"charge_before": -1, "captures": "electron", "zero_phonon_line_eV": 0.71, "relaxation_energy_eV": 0.07, "mean_phonon_energy_meV": null, "huang_rhys_factor": null, "classical_barrier_to_nonradiative_capture_eV": null, "emission_peak_if_radiative_eV": 0.65, "emission_width_at_300_K_eV": 0.14}}, "ground_state": {"method": "r²SCAN+rVV10", "program": "our DFT code", "energy_above_hull_meV_per_atom": 14, "magnetic_order": "none"}, "notes_on_the_results": {"notes": ["Aligned by the mean electrostatic potential, HSE06's valence-band top lies 0.27 eV below r²SCAN+rVV10's, and its conduction-band bottom 0.19 eV above r²SCAN+rVV10's, whose gap is 0.55 eV with the supercell's settings. These values leave out spin–orbit coupling, which narrows the ground state's gap by 0.12 eV. Unless it is said below, a deep level stays put while those edges move, so its depth changes by that edge's shift.", "The level (0/−1) isn't given: a further hole may well be held like the one before it, but this method can't show how deeply. It isn't known whether the defect can turn positive.", "At a charge of −2, its 4 nearest Te (at first 2.60 to 2.67 Å away) move about 0.25 Å inwards. At a charge of −1, with one unpaired electron and 41% of the atoms' spin on three Te, its 4 nearest Te (at first 2.60 to 2.67 Å away) move by 0.1 to 0.3 Å inwards.", "These energies put the crystal 14 meV per atom above its competing phases of other formulas, which is within the functional's error, so it is taken as level with them, which narrows the chemical potentials' range or fixes them.", "At a charge of −1 the defect can capture an electron from the conduction-band bottom, which frees 0.71 eV. The atoms then move, by 1.7 amu^½ Å in mass-weighted distance, and give 0.07 eV to phonons, so the emission peaks at 0.65 eV. Of that relaxation, 0.05 eV is the correction for the cell's size, mostly for the ions' polarisation beyond it. The motion and its forces are only those within the cell. They relax too little within the cell for the phonons' energy to be told from noise, but by a classical estimate the band is 0.14 eV wide at half its height at 300 K. As it came, that energy is 18 meV, for a Huang–Rhys factor of 3.8, which is only for information. The two states' parabolas cross 1.5 eV up, which is the classical barrier to capture without light. Any error in HSE06's gap passes into these energies. With so little relaxation the barrier can't be told from noise either. In our tests in GaN, this method's emission peaks were 0.15 to 0.9 eV too low.", "These further numbers aren't settled. By r²SCAN+rVV10's own states, at +2, 0, −1 and −2, (0/−1) lies 0.62 eV inside the valence band. A carrier in a wide orbital is counted from its band edge there, and moves with it from r²SCAN to HSE06. The energy of a hole in a wide orbital depends on the cell. At its one k-point, the perfect crystal's highest filled level lies 0.45 eV below the valence-band top. At a charge of −1 the search for a trapped hole found one that is bound by 0.29 eV, but only 19% of it lies on its leading atom. The distortion that traps the hole costs 0.09 eV, so that its light would peak at 0.64 eV.", "These numbers aren't settled, and are only for information. With the Fermi level at the valence-band top, the formation energy came out at 1.02 eV or less at a charge of 0. A bound isn't a run's energy, but that of the next charge with a weakly bound carrier added.", "With the Fermi level at the valence-band top, the formation energy is 2.67 eV at a charge of +2. By these runs that charge is never stable, and in a larger cell the defect may not keep it.", "With the Fermi level less than 0.34 eV below the conduction-band bottom its energy is below zero, so it would form until it had pushed the Fermi level back."]}, "run_times": {"this_property": ["Our DFT code, r²SCAN single point, 2 runs (6 atoms): 9 s (48 k-points) and 20 s (192 k-points) on 4 vCPUs (AMD EPYC).", "Our DFT code, r²SCAN single point with band energies (6 atoms, 135 k-points, bands at 164 k-points): 15 s on 16 vCPUs (AMD EPYC).", "Our DFT code, r²SCAN single point with band energies, 2 runs (6 atoms, 135 k-points): 21 s (bands at 16 k-points) and 30 s (bands at 4 k-points) on 4 vCPUs (AMD EPYC).", "Our DFT code, HSE06 single point with band energies (6 atoms, 72 k-points, bands at 1 k-point): 72 s on 16 vCPUs (AMD EPYC).", "Our DFT code, HSE06 single point (6 atoms, 72 k-points): 63 s on 16 vCPUs (AMD EPYC).", "Our DFT code, r²SCAN DFPT Γ-point phonons, permittivity and Born charges with their ground state (6 atoms, 192 k-points, further k-points of its own for the field's response): 1.7 min on 16 vCPUs (AMD EPYC).", "pydefect, finite-size charge corrections, 30 runs: 2 to 3 s each on 4 vCPUs, summing to 69 s.", "Its runs, timed or not, include those on the perfect crystal, and any on an element, but not those behind its hull of competing phases."]}}